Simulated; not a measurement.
{"formula": "Fe3Ir", "space_group": "P6_3/mmc", "property": "altermagnetism and spin splitting", "method": {"name": "r²SCAN", "program": "dft", "known_error": "Its classing of a given order agreed with a second analysis for all 137 antiferromagnets in our tests, so it is as sure as the calculated order and structure."}, "notes": ["The values leave out spin–orbit coupling.", "The remaining notes are on the crystal's structure and ground state.", "r²SCAN puts the magnetic metals Cr, Fe and Co too low in energy beside many of their compounds, so one that has been made can seem unstable, most of all where that element is among its competing phases.", "r²SCAN can give a metal moments that are too large, or that the real one lacks, and can choose the wrong order."], "caution": "The crystal's structure or ground state is in some doubt; see the notes after the results.", "structure": {"cell": {"a": 5.188, "c": 4.31}, "sites": [["Fe", "6h", 0.8323, 0.6646, 0.25], ["Ir", "2c", "1/3", "2/3", 0.25]], "relaxed_in": "r²SCAN", "starting_structure": "a calculated one from the Open Quantum Materials Database"}, "values": {"is_altermagnet": false, "largest_spin_moment_within_a_sphere_μB": 2.92}, "ground_state": {"method": "r²SCAN", "program": "dft", "energy_above_hull_meV_per_atom": 167, "magnetic_order": "antiferromagnetic"}, "notes_on_the_results": {"notes": ["In the calculated order, spins are opposed in 2/3 of the Fe–Fe pairs at 2.58 Å and in none at 2.61 Å. The real crystal's pattern can be another.", "It isn't an altermagnet, since a translation takes one spin's atoms to the other's, which makes the two spins' bands the same at every k-point. None of the orders that were searched is one.", "The remaining notes are on the crystal's structure and ground state.", "The crystal lies 167 meV per atom above another structure of this formula, one built by analogy with a form of Fe₃Co, in space group P4/mmm.", "In its magnetic order, a distortion strains the crystal by up to 2.3% and shifts atoms by up to 0.05 Å, which is averaged out in the structure that is given."]}}